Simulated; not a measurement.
{"formula": "Ba2SrTe3", "space_group": "P-3m1", "property": "refractive index and optical absorption", "method": {"name": "r²SCAN+rVV10 by independent particles, moved to HSE06's gap, without excitons, local fields, phonons or spin–orbit coupling", "program": "dft", "known_error": "In our tests on 54 crystals with direct gaps over 1.2 eV, it missed the refractive index measured below the gap by 3% on average, while Abbe numbers were about a quarter too high, and absorption near the edge was often only half the measured."}, "notes": ["The onsets share the error of HSE06's gap. In our tests on 150 semiconductors to which it gave 1 to 4 eV, HSE06 missed the measured gap by 0.3 eV on average, and was up to about 1 eV too narrow in ionic ones.", "The remaining notes are on the crystal's structure and ground state.", "The gap in r²SCAN+rVV10 is typically 20 to 30% too narrow, by our tests.", "With spin–orbit coupling a gap in r²SCAN+rVV10 is usually too narrow, so it needn't be nearer the real one than the gap without."], "caution": "Some of these results are doubtful; see the notes after them.", "values": {"refractive_index_at_long_wavelengths": 2.33, "electronic_permittivity": 5.42, "refractive_index_at_589_nm": 2.52, "refractive_index_at_589_nm_by_polarisation": {"across c": 2.52, "along c": 2.53}, "birefringence_at_long_wavelengths": 0.004, "birefringence_at_589_nm": 0.007, "abbe_number": null, "onset_of_direct_absorption_at_1_per_μm_eV": 2.84, "onset_above_band_gap_eV": 0.54, "onset_of_direct_absorption_at_10_per_μm_eV": 2.99, "direct_absorption_at_589_nm_per_μm": 0, "efficiency_of_an_ideal_solar_cell_0.5_μm_thick_by_direct_absorption_percent": 5.1}, "structure": {"cell": {"a": 4.876, "c": 11.961}, "sites": [["Ba", "2d", "1/3", "2/3", 0.3277], ["Sr", "1a", 0, 0, 0], ["Te", "1b", 0, 0, 0.5], ["Te", "2d", "1/3", "2/3", 0.8446]], "relaxed_in": "r²SCAN+rVV10", "starting_structure": "a calculated one from the Open Quantum Materials Database"}, "ground_state": {"method": "r²SCAN+rVV10", "program": "dft", "energy_above_hull_meV_per_atom": 6, "magnetic_order": "none"}, "notes_on_the_results": {"notes": ["Every transition is moved up by 0.43 eV, which makes the least direct gap 2.84 eV, as in HSE06. The band gap in HSE06 is 2.30 eV, and without phonons nothing is absorbed between the two.", "The transition across r²SCAN+rVV10's least direct gap, at M, is allowed: its Kane energy 2|p|²/m is 3.50 eV, as a mean over polarisations (3.5 across c and 3.6 along c). That is summed over the 2 transitions within about 0.03 eV of the lowest.", "Up to 10 eV, the mean ε₂, smoothed, has peaks of 8.7 at 5.9 eV and 1.7 at 9.5 eV.", "The mean index rises by 0.2067 from 656 to 486 nm, for an Abbe number of 7.4, which doesn't count, since with phonons the crystal would absorb some of that light across its indirect gap.", "Sunlight (AM1.5G) offers 8.9 mA/cm² above the band gap of 2.30 eV, of which a film 500 nm thick on a mirror, with no reflection at its front, absorbs 2.8 by direct transitions. With only the radiative loss of a perfect absorber with that gap, a film's efficiency would be 5.1%. With so indirect a gap a real film also absorbs with a phonon's help, as silicon does, and could be far more efficient.", "Spin–orbit coupling, which is left out, narrows the least direct gap by 0.28 eV, and may move the onsets by as much."]}, "run_times": {"this_property": ["HSE06 single point with band energies (6 atoms, 50 k-points, bands at 1 k-point): 28 s on 16 vCPUs (Intel Xeon).", "r²SCAN+rVV10 single point with independent-particle optics, 2 runs (6 atoms, 72 k-points): 15 s (1 k-point for the optics, 29 empty bands) and 3.7 min (57 empty bands) on 4 vCPUs (AMD EPYC).", "Together these used 23 vCPU-minutes."]}}